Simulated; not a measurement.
{"material": "amorphous La₆₄Ti₃₆ oxide", "nominal_atomic_percent": {"La": 23.88, "O": 62.69, "Ti": 13.43}, "how_its_cells_were_made": "The learned potential PET-MAD-S 1.6 cooled 6 melts of about 100 atoms (starting temperature 3500 to 4200 K) at 76 to 250 K/ps, with its pressure corrected to DFT's, to 45% of their starting temperature, and then to 300 K in a few ps. VASP, in r²SCAN+rVV10 without spin, then relaxed each glass's atoms and volume at 0 K. Springs kept the hot anions from pairing. So fast a quench leaves more disorder than a real glass has, and the composition may really crystallise or unmix.", "cells": 6, "density": {"method": "The volume that VASP's r²SCAN+rVV10 gave after the learned potential's quench.", "known_error": "It was 4% from the measured density (root mean square) in 45 oxide glasses and dense films.", "g_per_cm3": 5.56}, "thermal_conductivity": {"method": "Calculated by the harmonic theory of Allen and Feldman, in r²SCAN+rVV10 without spin, by our plane-wave PAW DFT code. That relaxed each cell's atoms again at its volume, to 0.003 eV/Å, and found its force constants by perturbation theory, at 500 eV and Γ. They were interpolated to 4×4×4 wavevectors, with the long-ranged forces of the Born charges. A mode's diffusivity sums its couplings to the others by the heat flux, and we gave that sum's delta function a Gaussian's standard deviation of 0.91 to 0.96 meV, which is four spacings of the lower half of the modes. The modes have Bose–Einstein statistics, and the structure is frozen at every temperature. Anharmonicity, the long free paths of sound waves, any electrons' heat and a film's interfaces are left out.", "known_error": "It usually reads low, and it failed its check on films. For about 55 bulk oxide glasses at room temperature, it gave a median 0.8 of the measured value, and 0.65 to 1.1 for eight in ten. About a quarter of those were measured as diffusivities, which we multiplied by our own heat capacities. For 19 oxide and nitride films the median was 0.8 too, but that range was 0.5 to 1.6, and it predicted the changes between one laboratory's films no better than assuming none. In–Zn and In–Ga–Zn oxides read 0.45 to 0.75, and no oxide of Hf or Zr could be checked. Other temperatures are nearly unchecked, and the cold values can be much lower still, as Si₃N₄'s was at 100 K.", "numerical_tests": "In tests on three to fourteen oxide cells each, other k-points, a higher cutoff or HSE06 moved the value at 300 K by under 2%. Twice the atoms moved Al₂O₃'s by 2%, and SiO₂'s by −1 ± 8%. VASP's force constants, with our own sum, agreed within 3% in two cells.", "cautions": ["Some of these results are doubtful; see the notes after them."], "at_300_k_w_per_m_k": 0.767, "its_standard_error_over_the_cells": 0.01, "by_cell_at_300_k_w_per_m_k": {"1": 0.729, "2": 0.743, "3": 0.802, "4": 0.768, "5": 0.771, "6": 0.792}, "thermal_diffusivity_at_300_k_mm2_per_s": 0.344, "by_temperature_w_per_m_k": {"100 K": 0.406, "150 K": 0.548, "200 K": 0.649, "250 K": 0.719, "300 K": 0.767, "400 K": 0.828, "500 K": 0.86, "600 K": 0.88}, "notes_on_the_results": {"cautions": ["In cell 2, some interpolated modes away from Γ are imaginary, and are left out."]}}, "minimum_thermal_conductivity": {"method": "Cahill and Pohl's formula, for comparison, with the speeds of sound from Voigt's averages of VASP's r²SCAN+rVV10 elastic constants. For those a learned potential proposed how the ions follow a strain.", "known_error": "For about 75 oxides and nitrides, the value at 300 K was a median 1.0 times the measured one, and 0.7 to 1.6 for eight in ten. Such cells' Young's moduli average about a fifth under the measured ones, so the speeds are probably a tenth low.", "longitudinal_and_transverse_speeds_km_per_s": [4.94, 2.49], "at_300_k_w_per_m_k": 0.83, "at_high_temperature_w_per_m_k": 0.92}, "thermodynamics": {"method": "Our harmonic sums over the same r²SCAN+rVV10 modes of our DFT code, at constant volume.", "known_error": "They weren't checked against measurements. They leave out anharmonicity, expansion, the glass transition and the configurational entropy.", "heat_capacity_j_per_g_k": {"100 K": 0.188, "150 K": 0.271, "200 K": 0.331, "250 K": 0.373, "300 K": 0.402, "400 K": 0.439, "500 K": 0.459, "600 K": 0.471}, "vibrational_entropy_at_300_k_j_per_k_and_mole_of_atoms": 23.0, "zero_point_energy_mev_per_atom": 59.5}, "vibrations": {"method": "Our sums over the same harmonic r²SCAN+rVV10 modes and Allen–Feldman diffusivities of our DFT code, with the cells pooled. A participation ratio is 1 where all atoms share a mode's energy equally.", "known_error": "They weren't checked against measurements. In four cells of various glasses, VASP's wavenumbers agreed within about 5 cm⁻¹ (root mean square). So small a cell describes the lowest band poorly, and overstates a localised mode's participation ratio.", "columns": ["per cent of the modes", "their mean diffusivity in mm²/s", "per cent of the conductivity at 300 K", "their mean participation ratio at Γ", "per cent of the infrared intensity at Γ, by the Born charges of every cell"], "by_wavenumber_per_cm": {"0 to 50": [2.5, 0.749, 6.8, 0.18, 0.3], "50 to 100": [9.8, 0.475, 16.7, 0.23, 1.5], "100 to 150": [11.5, 0.383, 15.5, 0.3, 3.7], "150 to 200": [10.1, 0.311, 10.8, 0.41, 9.2], "200 to 250": [9.8, 0.269, 8.7, 0.43, 10.2], "250 to 300": [9.2, 0.283, 8.2, 0.38, 8.5], "300 to 350": [8.7, 0.298, 7.7, 0.36, 11.3], "350 to 400": [8.0, 0.308, 6.9, 0.37, 10.0], "400 to 450": [6.5, 0.293, 5.0, 0.32, 6.7], "450 to 500": [5.0, 0.328, 3.9, 0.29, 5.7], "500 to 550": [3.9, 0.333, 2.9, 0.25, 6.9], "550 to 600": [3.0, 0.302, 1.8, 0.24, 5.4], "600 to 650": [2.8, 0.315, 1.6, 0.21, 7.9], "650 to 700": [2.9, 0.319, 1.5, 0.21, 6.1], "700 to 750": [2.5, 0.301, 1.1, 0.16, 3.4], "750 to 800": [2.5, 0.196, 0.6, 0.14, 2.0], "800 to 850": [1.1, 0.104, 0.1, 0.06, 1.2], "850 to 900": [0.1, 0.043, 0.0, 0.03, 0.1]}}, "dielectric_response": {"method": "Perturbation theory in r²SCAN+rVV10 by our DFT code, on a shifted 2×2×2 mesh, with the ions' part from the harmonic modes at Γ. One soft mode can dominate that part in a cell, so these are medians over every cell.", "known_error": "These weren't themselves checked against measurements. In 356 oxide cells both constants were a median 2% above those of a method in VASP, whose static constant erred by about 25% against measured oxides. That one was 1.6 to 1.8 times too high for five of nine films with much La or Zr, and only 0.4 to 0.6 of the four highest measured constants, those of Nb₂O₅, SrTa₂O₆, LaLuO₃ and a bismuth borate.", "electronic_dielectric_constant": 4.44, "static_dielectric_constant": 24.9, "mean_born_charges_e": {"La": 4.23, "O": -2.54, "Ti": 4.31}}, "notes_on_the_results": {"remarks": ["1 of the 6 melts showed Bragg peaks at first, and ended amorphous only when cooled again, faster."]}, "run_times": ["r²SCAN+rVV10 relaxation, perturbation theory with a field and Allen–Feldman sums in our DFT code, 6 runs (99 to 102 atoms): 585 to 770 s each on 16 vCPUs (AMD EPYC)."]}